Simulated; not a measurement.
{"formula": "Ag2GeTe2S", "space_group": "Cmc2_1", "property": "piezoelectric response", "method": {"name": "r²SCAN+rVV10, from the Berry phases and stresses of strained cells, the Born charges and the vibrations at Γ, at 0 K, with the response to a field in r²SCAN", "program": "dft", "known_error": "In our tests of r²SCAN on three crystals like wurtzite, d₃₃ was 2 to 20% from the measured one, and a soft crystal's coefficients, or those whose electrons' and atoms' parts largely cancel, can be much further off."}, "notes": ["The coefficients are the independent ones of one domain, in Voigt's notation, with x along a and y in the plane of a and b. e is for a held strain, and d for a free crystal.", "The values leave out spin–orbit coupling.", "The remaining notes are on the crystal's structure and ground state.", "r²SCAN+rVV10 puts Cu's and Ag's filled d levels too high, so such a compound's gap is typically 0.6 to 1.1 eV too narrow, and can close."], "values": {"largest_longitudinal_e_C_per_m2": 0.38, "largest_longitudinal_d_pC_per_N": 6.0, "largest_shear_d_pC_per_N": 10.4, "size_of_hydrostatic_d_pC_per_N": 4.3, "largest_longitudinal_g_mV_m_per_N": 38.7, "largest_thickness_coupling_k2_percent": 1.2, "largest_shear_thickness_coupling_k2_percent": 1.0, "largest_clamped_film_e31f_C_per_m2": 0.14, "largest_harvesting_figure_GPa": 0.1, "e_C_per_m2": {"e15": -0.14, "e24": 0.05, "e31": -0.06, "e32": -0.25, "e33": -0.38}, "d_pC_per_N": {"d15": -9.7, "d24": 4.9, "d31": 6.0, "d32": -4.3, "d33": -6.0}, "elastic_constants_GPa": {"C11": 59.9, "C12": 44.1, "C13": 38.0, "C22": 71.5, "C23": 34.4, "C33": 76.5, "C44": 9.5, "C55": 14.3, "C66": 11.7}}, "structure": {"cell": {"a": 13.102, "b": 7.352, "c": 6.824}, "sites": [["Ag", "8b", 0.1386, 0.1679, 0], ["Ge", "4a", 0, 0.355, 0.4977], ["Te", "8b", 0.1633, 0.1932, 0.3988], ["S", "4a", 0, 0.3616, 0.8517]], "relaxed_in": "r²SCAN+rVV10", "starting_structure": "a calculated one from the Alexandria database"}, "ground_state": {"method": "r²SCAN+rVV10", "program": "dft", "energy_above_hull_meV_per_atom": 59, "magnetic_order": "none"}, "notes_on_the_results": {"notes": ["The longitudinal e is largest in size along c, at −0.38 C/m². Of that, −0.89 comes from the electrons with the atoms held, and +0.51 from the atoms' shifts, to which the vibration at 128 cm⁻¹ (64% Te and 30% Ag, by kinetic energy) gives +0.39.", "A plate's most nearly longitudinal thickness vibration has a coupling k² of up to 1.2%, with the plate's normal along c. Along it, the static permittivity with the cell held is 17.3, and the stiffness against stretching is 77 GPa. A shear thickness vibration's k² is up to 1.0%, with the normal along a. Its motion is along (x, y, z) = (0.00, 0.00, 1.00), with an e of 0.14 C/m² in size and a stiffness at zero field of 14.3 GPa. The static permittivity along that normal is 14.9.", "In a film that its substrate holds in the plane, the transverse coefficient e₃₁,f, which is the charge on its faces for a stretch in the plane, is up to 0.14 C/m² in size, with the film's normal along (x, y, z) = (0.00, 0.88, 0.47). With that normal, e₃₁,f is −0.14 C/m² for a stretch along (x, y, z) = (0.00, −0.47, 0.88), against +0.04 for one across that. Of the −0.14, −0.71 comes from the electrons with the atoms held, and +0.57 from the atoms' shifts. The harvesting figure e₃₁,f²/ε is up to 0.1 GPa, with the normal along (x, y, z) = (0.00, 0.89, 0.45), where e₃₁,f is 0.13 C/m² in size and the film's relative permittivity is 14.6.", "In size, the largest longitudinal d is 6.0 pC/N, along c. The largest voltage coefficient g of a plate with electrodes on its faces, which is d over the free crystal's permittivity, both along its normal, is 38.7 mV m/N, along c. The largest shear coefficient of any cut is 10.4 pC/N in size, with the field along (x, y, z) = (0.00, 0.40, 0.92), and the shear in the plane normal to the field. The hydrostatic coefficient, which is the polarisation that an equal pressure on all sides gives, is 4.3 pC/N in size. For a field along the polar axis, in whichever sense gives the larger result, the least of the three principal strain coefficients is −6.0 pC/N."]}, "run_times": {"this_property": ["r²SCAN+rVV10 finite-difference Γ-point phonons with their ground state (12 atoms, 120 k-points): 3.7 min on 16 vCPUs (AMD EPYC).", "r²SCAN DFPT permittivity and Born charges with their ground state (12 atoms, 120 k-points, further k-points of its own for the field's response): 9.4 min on 4 vCPUs (Intel Xeon 6975P-C).", "r²SCAN+rVV10 single point with Berry-phase polarisation, 7 runs (12 atoms, 252 k-points): 73 s to 2.0 min each on 16 vCPUs (AMD EPYC), summing to 12 min.", "Together these used 4.9 vCPU-hours."]}}